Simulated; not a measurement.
{"formula": "MgTaMn4", "space_group": "F-43m", "property": "Bader charges", "method": {"name": "r²SCAN, with Bader's analysis of the density", "program": "our DFT code", "known_error": "In our tests on over 100 crystals, our DFT code's and VASP's mean charges of an element differed by 0.01 e in the median, and by about 0.3 e at most, in perchlorates, where our DFT code's match a calculation with all the electrons."}, "notes": ["A Bader charge is not an oxidation state: in a salt it's usually smaller, and in an alloy it also counts how the atoms share the space.", "Our own script averages the atoms' charges, and gives any maximum of the density on a bond between two like atoms of a non-metal or metalloid to those atoms.", "Electrons between the atoms, as in an electride, count as an atom's unless the density has a maximum there.", "The values leave out spin–orbit coupling.", "The remaining notes are on the crystal's structure and ground state.", "r²SCAN can give a metal moments that are too large, or that the real one lacks, and can choose the wrong order."], "caution": "The crystal's structure or ground state is in some doubt; see the notes after the results.", "structure": {"cell": {"a": 6.985}, "sites": [["Mg", "4a", 0, 0, 0], ["Ta", "4c", 0.25, 0.25, 0.25], ["Mn", "16e", 0.6257, 0.6257, 0.6257]], "relaxed_in": "r²SCAN", "starting_structure": "a calculated one from the Alexandria database"}, "values": {"mean_charges_e": {"Mg": 1.57, "Ta": 0.36, "Mn": -0.48}, "mean_basin_volumes_Å3": {"Mg": 5.4, "Ta": 19.2, "Mn": 15.2}}, "ground_state": {"method": "r²SCAN", "program": "our DFT code", "energy_above_hull_meV_per_atom": 136, "magnetic_order": "antiferromagnetic"}, "notes_on_the_results": {"notes": ["The remaining notes are on the crystal's structure and ground state.", "In its magnetic order, a distortion strains the crystal by up to 0.6% and shifts atoms by up to 0.03 Å, which is averaged out in the structure that is given."]}, "run_times": {"this_property": ["Our DFT code, r²SCAN single point with Bader charges (12 atoms, 490 k-points, spin-polarised): 41 s on 16 vCPUs (Intel Xeon)."]}}